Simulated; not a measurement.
{"series": "Ions by the loss of L from NiCl2L (L neutral), in the gas", "what_changes": "the ligand L", "about": "These values are gathered from the members' own records, and the series may have further members that aren't given here. A pair of members is compared in the methods that have both. The methods disagree on it if two put it in opposite orders, each by more than any stated margin, and it's otherwise too close to tell if one is within that margin. Signs are counted likewise. A percentage is null where the mean size is within the margin. Agreement between methods doesn't show that they're right.", "quantities": [{"quantity": "the threshold at 0 K of dissociative ionisation, in eV", "methods_and_checks": ["A threshold is the least energy that an electron has to bring for the parts at rest, with no barrier or resonance calculated, and a negative one means that the step gives out energy. Single points in PySCF, in a triple-zeta basis with diffuse functions (quadruple zeta for CCSD(T)), on ωB97X-D3(BJ) structures, with a shared spin–orbit shift and, unless the value is vertical, zero-point energy. A member may never have been made. Each ion has the lowest form that any start reached. Other isomers weren't searched for, and may lie lower. The check that follows covers only the members that are marked as within it. On 16 measured thresholds of dissociative ionisation (of halomethanes, three hydrides and three carbonyls), ωB97M-V is off by a mean of 0.25 eV (2.1%), which passes the limit of 3% that was set beforehand, as do its trends."], "members": [{"member": "e⁻ + NiCl2(cod) → NiCl2⁺ + cod + 2 e⁻ (L = cod, 1,5-cyclooctadiene)", "note": "The methods disagree on the spin of NiCl2⁺: in CCSD(T) the quartet, at the neutral's structure, is 0.12 eV below the relaxed doublet that is given, in electronic energy. The methods disagree on the spin of NiCl2⁺: the quartet is lower in PBE0-D3(BJ) and r²SCAN-D4, by up to 0.57 eV. The relaxed NiCl2⁺ is taken as the doublet in every method. In ωB97M-V, NiCl2⁺ is a mixture of spins (⟨S²⟩ is 1.50, against 0.75 for a pure doublet), and no energy is corrected for that.", "ωB97M-V": 12.65, "PBE0-D3(BJ)": 12.52, "r²SCAN-D4": 12.68, "B2GP-PLYP-D3(BJ)": 12.73}, {"member": "e⁻ + NiCl2(C2H4) → NiCl2⁺ + C2H4 + 2 e⁻ (L = C2H4, ethylene)", "note": "The methods disagree on the spin of NiCl2⁺: in CCSD(T) the quartet, at the neutral's structure, is 0.12 eV below the relaxed doublet that is given, in electronic energy. The methods disagree on the spin of NiCl2⁺: the quartet is lower in PBE0-D3(BJ) and r²SCAN-D4, by up to 0.57 eV. The relaxed NiCl2⁺ is taken as the doublet in every method. In ωB97M-V, NiCl2⁺ is a mixture of spins (⟨S²⟩ is 1.50, against 0.75 for a pure doublet), and no energy is corrected for that.", "ωB97M-V": 11.98, "PBE0-D3(BJ)": 11.89, "r²SCAN-D4": 12.0, "B2GP-PLYP-D3(BJ)": 12.05, "CCSD(T)": 12.21}, {"member": "e⁻ + NiCl2(PH3) → NiCl2⁺ + PH3 + 2 e⁻ (L = PH3, phosphine)", "note": "The methods disagree on the spin of NiCl2⁺: in CCSD(T) the quartet, at the neutral's structure, is 0.12 eV below the relaxed doublet that is given, in electronic energy. The methods disagree on the spin of NiCl2⁺: the quartet is lower in PBE0-D3(BJ) and r²SCAN-D4, by up to 0.57 eV. The relaxed NiCl2⁺ is taken as the doublet in every method. In ωB97M-V, NiCl2⁺ is a mixture of spins (⟨S²⟩ is 1.50, against 0.75 for a pure doublet), and no energy is corrected for that.", "ωB97M-V": 12.15, "PBE0-D3(BJ)": 12.12, "r²SCAN-D4": 12.23, "B2GP-PLYP-D3(BJ)": 12.29, "CCSD(T)": 12.37}, {"member": "e⁻ + NiCl2(AsH3) → NiCl2⁺ + AsH3 + 2 e⁻ (L = AsH3, arsine)", "note": "The methods disagree on the spin of NiCl2⁺: in CCSD(T) the quartet, at the neutral's structure, is 0.12 eV below the relaxed doublet that is given, in electronic energy. The methods disagree on the spin of NiCl2⁺: the quartet is lower in PBE0-D3(BJ) and r²SCAN-D4, by up to 0.57 eV. The relaxed NiCl2⁺ is taken as the doublet in every method. In ωB97M-V, NiCl2⁺ is a mixture of spins (⟨S²⟩ is 1.50, against 0.75 for a pure doublet), and no energy is corrected for that.", "ωB97M-V": 12.0, "PBE0-D3(BJ)": 11.95, "r²SCAN-D4": 12.02, "B2GP-PLYP-D3(BJ)": 12.14, "CCSD(T)": 12.2}, {"member": "e⁻ + NiCl2(NH3) → NiCl2⁺ + NH3 + 2 e⁻ (L = NH3, ammine)", "note": "The methods disagree on the spin of NiCl2⁺: in CCSD(T) the quartet, at the neutral's structure, is 0.12 eV below the relaxed doublet that is given, in electronic energy. The methods disagree on the spin of NiCl2⁺: the quartet is lower in PBE0-D3(BJ) and r²SCAN-D4, by up to 0.57 eV. The relaxed NiCl2⁺ is taken as the doublet in every method. In ωB97M-V, NiCl2⁺ is a mixture of spins (⟨S²⟩ is 1.50, against 0.75 for a pure doublet), and no energy is corrected for that.", "ωB97M-V": 12.57, "PBE0-D3(BJ)": 12.46, "r²SCAN-D4": 12.52, "B2GP-PLYP-D3(BJ)": 12.67, "CCSD(T)": 12.8}, {"member": "e⁻ + NiCl2(NHMe2) → NiCl2⁺ + HNMe2 + 2 e⁻ (L = NHMe2, dimethylamine)", "note": "The methods disagree on the spin of NiCl2⁺: in CCSD(T) the quartet, at the neutral's structure, is 0.12 eV below the relaxed doublet that is given, in electronic energy. The methods disagree on the spin of NiCl2⁺: the quartet is lower in PBE0-D3(BJ) and r²SCAN-D4, by up to 0.57 eV. The relaxed NiCl2⁺ is taken as the doublet in every method. In ωB97M-V, NiCl2⁺ is a mixture of spins (⟨S²⟩ is 1.50, against 0.75 for a pure doublet), and no energy is corrected for that.", "ωB97M-V": 12.81, "PBE0-D3(BJ)": 12.68, "r²SCAN-D4": 12.77, "B2GP-PLYP-D3(BJ)": 12.94, "CCSD(T)": 13.14}, {"member": "e⁻ + NiCl2(NMe3) → NiCl2⁺ + NMe3 + 2 e⁻ (L = NMe3, trimethylamine)", "note": "The methods disagree on the spin of NiCl2⁺: in CCSD(T) the quartet, at the neutral's structure, is 0.12 eV below the relaxed doublet that is given, in electronic energy. The methods disagree on the spin of NiCl2⁺: the quartet is lower in PBE0-D3(BJ) and r²SCAN-D4, by up to 0.57 eV. The relaxed NiCl2⁺ is taken as the doublet in every method. In ωB97M-V, NiCl2⁺ is a mixture of spins (⟨S²⟩ is 1.50, against 0.75 for a pure doublet), and no energy is corrected for that.", "ωB97M-V": 12.77, "PBE0-D3(BJ)": 12.62, "r²SCAN-D4": 12.71, "B2GP-PLYP-D3(BJ)": 12.92}, {"member": "e⁻ + NiCl2(py) → NiCl2⁺ + pyridine + 2 e⁻ (L = py, pyridine)", "note": "The methods disagree on the spin of NiCl2⁺: in CCSD(T) the quartet, at the neutral's structure, is 0.12 eV below the relaxed doublet that is given, in electronic energy. The methods disagree on the spin of NiCl2⁺: the quartet is lower in PBE0-D3(BJ) and r²SCAN-D4, by up to 0.57 eV. The relaxed NiCl2⁺ is taken as the doublet in every method. In ωB97M-V, NiCl2⁺ is a mixture of spins (⟨S²⟩ is 1.50, against 0.75 for a pure doublet), and no energy is corrected for that.", "ωB97M-V": 12.77, "PBE0-D3(BJ)": 12.65, "r²SCAN-D4": 12.72, "B2GP-PLYP-D3(BJ)": 12.93}, {"member": "e⁻ + NiCl2(NCMe) → NiCl2⁺ + MeCN + 2 e⁻ (L = NCMe, acetonitrile)", "note": "The methods disagree on the spin of NiCl2⁺: in CCSD(T) the quartet, at the neutral's structure, is 0.12 eV below the relaxed doublet that is given, in electronic energy. The methods disagree on the spin of NiCl2⁺: the quartet is lower in PBE0-D3(BJ) and r²SCAN-D4, by up to 0.57 eV. The relaxed NiCl2⁺ is taken as the doublet in every method. In ωB97M-V, NiCl2⁺ is a mixture of spins (⟨S²⟩ is 1.50, against 0.75 for a pure doublet), and no energy is corrected for that.", "ωB97M-V": 12.29, "PBE0-D3(BJ)": 12.19, "r²SCAN-D4": 12.28, "B2GP-PLYP-D3(BJ)": 12.43, "CCSD(T)": 12.55}, {"member": "e⁻ + NiCl2(tmeda) → NiCl2⁺ + tmeda + 2 e⁻ (L = tmeda, tetramethylethylenediamine)", "note": "The methods disagree on the spin of NiCl2⁺: in CCSD(T) the quartet, at the neutral's structure, is 0.12 eV below the relaxed doublet that is given, in electronic energy. The methods disagree on the spin of NiCl2⁺: the quartet is lower in PBE0-D3(BJ) and r²SCAN-D4, by up to 0.57 eV. The relaxed NiCl2⁺ is taken as the doublet in every method. In ωB97M-V, NiCl2⁺ is a mixture of spins (⟨S²⟩ is 1.50, against 0.75 for a pure doublet), and no energy is corrected for that.", "ωB97M-V": 13.78, "PBE0-D3(BJ)": 13.59, "r²SCAN-D4": 13.66, "B2GP-PLYP-D3(BJ)": 14.0}, {"member": "e⁻ + NiCl2(OH2) → NiCl2⁺ + H2O + 2 e⁻ (L = OH2, aqua)", "note": "The methods disagree on the spin of NiCl2⁺: in CCSD(T) the quartet, at the neutral's structure, is 0.12 eV below the relaxed doublet that is given, in electronic energy. The methods disagree on the spin of NiCl2⁺: the quartet is lower in PBE0-D3(BJ) and r²SCAN-D4, by up to 0.57 eV. The relaxed NiCl2⁺ is taken as the doublet in every method. In ωB97M-V, NiCl2⁺ is a mixture of spins (⟨S²⟩ is 1.50, against 0.75 for a pure doublet), and no energy is corrected for that.", "ωB97M-V": 12.15, "PBE0-D3(BJ)": 11.99, "r²SCAN-D4": 12.07, "B2GP-PLYP-D3(BJ)": 12.23, "CCSD(T)": 12.35}, {"member": "e⁻ + NiCl2(OMe2) → NiCl2⁺ + Me2O + 2 e⁻ (L = OMe2, dimethyl ether)", "note": "The methods disagree on the spin of NiCl2⁺: in CCSD(T) the quartet, at the neutral's structure, is 0.12 eV below the relaxed doublet that is given, in electronic energy. The methods disagree on the spin of NiCl2⁺: the quartet is lower in PBE0-D3(BJ) and r²SCAN-D4, by up to 0.57 eV. The relaxed NiCl2⁺ is taken as the doublet in every method. In ωB97M-V, NiCl2⁺ is a mixture of spins (⟨S²⟩ is 1.50, against 0.75 for a pure doublet), and no energy is corrected for that.", "ωB97M-V": 12.29, "PBE0-D3(BJ)": 12.11, "r²SCAN-D4": 12.18, "B2GP-PLYP-D3(BJ)": 12.43, "CCSD(T)": 12.57}, {"member": "e⁻ + NiCl2(thf) → NiCl2⁺ + THF + 2 e⁻ (L = thf, tetrahydrofuran)", "note": "The methods disagree on the spin of NiCl2⁺: in CCSD(T) the quartet, at the neutral's structure, is 0.12 eV below the relaxed doublet that is given, in electronic energy. The methods disagree on the spin of NiCl2⁺: the quartet is lower in PBE0-D3(BJ) and r²SCAN-D4, by up to 0.57 eV. The relaxed NiCl2⁺ is taken as the doublet in every method. In ωB97M-V, NiCl2⁺ is a mixture of spins (⟨S²⟩ is 1.50, against 0.75 for a pure doublet), and no energy is corrected for that.", "ωB97M-V": 12.44, "PBE0-D3(BJ)": 12.26, "r²SCAN-D4": 12.33, "B2GP-PLYP-D3(BJ)": 12.59}, {"member": "e⁻ + NiCl2(SMe2) → NiCl2⁺ + Me2S + 2 e⁻ (L = SMe2, dimethyl sulfide)", "note": "The methods disagree on the spin of NiCl2⁺: in CCSD(T) the quartet, at the neutral's structure, is 0.12 eV below the relaxed doublet that is given, in electronic energy. The methods disagree on the spin of NiCl2⁺: the quartet is lower in PBE0-D3(BJ) and r²SCAN-D4, by up to 0.57 eV. The relaxed NiCl2⁺ is taken as the doublet in every method. In ωB97M-V, NiCl2⁺ is a mixture of spins (⟨S²⟩ is 1.50, against 0.75 for a pure doublet), and no energy is corrected for that.", "ωB97M-V": 12.48, "PBE0-D3(BJ)": 12.42, "r²SCAN-D4": 12.53, "B2GP-PLYP-D3(BJ)": 12.6, "CCSD(T)": 12.69}], "agreement": {"margin": 0.05, "all methods": {"on_each_member's_sign": {"agree": 14, "disagree": 0}, "on_each_pair's_order": {"agree": 77, "disagree": 0, "too_close_to_tell": 14}}, "PBE0-D3(BJ) against ωB97M-V": {"on_each_member's_sign": {"agree": 14, "disagree": 0}, "on_each_pair's_order": {"agree": 81, "disagree": 0, "too_close_to_tell": 10}, "mean_difference": -0.12, "mean_absolute_difference_as_percent_of_the_mean_size": 1.0, "mean_absolute_difference_in_changes_between_members_as_percent_of_their_mean_size": 12.0}, "r²SCAN-D4 against ωB97M-V": {"on_each_member's_sign": {"agree": 14, "disagree": 0}, "on_each_pair's_order": {"agree": 77, "disagree": 0, "too_close_to_tell": 14}, "mean_difference": -0.0307, "mean_absolute_difference_as_percent_of_the_mean_size": 0.5, "mean_absolute_difference_in_changes_between_members_as_percent_of_their_mean_size": 15.3}, "B2GP-PLYP-D3(BJ) against ωB97M-V": {"on_each_member's_sign": {"agree": 14, "disagree": 0}, "on_each_pair's_order": {"agree": 84, "disagree": 0, "too_close_to_tell": 7}, "mean_difference": 0.13, "mean_absolute_difference_as_percent_of_the_mean_size": 1.0, "mean_absolute_difference_in_changes_between_members_as_percent_of_their_mean_size": 8.8}, "CCSD(T) against ωB97M-V": {"on_each_member's_sign": {"agree": 9, "disagree": 0}, "on_each_pair's_order": {"agree": 33, "disagree": 0, "too_close_to_tell": 3}, "mean_difference": 0.24, "mean_absolute_difference_as_percent_of_the_mean_size": 2.0, "mean_absolute_difference_in_changes_between_members_as_percent_of_their_mean_size": 14.9}}}, {"quantity": "the threshold at 0 K of dissociative attachment, with the electron on what remains, in eV", "methods_and_checks": ["A threshold is the least energy that an electron has to bring for the parts at rest, with no barrier or resonance calculated, and a negative one means that the step gives out energy. Single points in PySCF, in a triple-zeta basis with diffuse functions (quadruple zeta for CCSD(T)), on ωB97X-D3(BJ) structures, with a shared spin–orbit shift and, unless the value is vertical, zero-point energy. A member may never have been made. Each ion has the lowest form that any start reached. Other isomers weren't searched for, and may lie lower. Thresholds of attachment aren't checked against measurements."], "members": [{"member": "e⁻ + NiCl2(cod) → NiCl2⁻ + cod (L = cod, 1,5-cyclooctadiene)", "ωB97M-V": -1.69, "PBE0-D3(BJ)": -1.57, "r²SCAN-D4": -1.3, "B2GP-PLYP-D3(BJ)": -2.13}, {"member": "e⁻ + NiCl2(C2H4) → NiCl2⁻ + C2H4 (L = C2H4, ethylene)", "ωB97M-V": -2.37, "PBE0-D3(BJ)": -2.2, "r²SCAN-D4": -1.98, "B2GP-PLYP-D3(BJ)": -2.82, "CCSD(T)": -2.4}, {"member": "e⁻ + NiCl2(PH3) → NiCl2⁻ + PH3 (L = PH3, phosphine)", "ωB97M-V": -2.19, "PBE0-D3(BJ)": -1.97, "r²SCAN-D4": -1.75, "B2GP-PLYP-D3(BJ)": -2.58, "CCSD(T)": -2.25}, {"member": "e⁻ + NiCl2(AsH3) → NiCl2⁻ + AsH3 (L = AsH3, arsine)", "ωB97M-V": -2.35, "PBE0-D3(BJ)": -2.14, "r²SCAN-D4": -1.96, "B2GP-PLYP-D3(BJ)": -2.73, "CCSD(T)": -2.41}, {"member": "e⁻ + NiCl2(NH3) → NiCl2⁻ + NH3 (L = NH3, ammine)", "ωB97M-V": -1.77, "PBE0-D3(BJ)": -1.63, "r²SCAN-D4": -1.46, "B2GP-PLYP-D3(BJ)": -2.2, "CCSD(T)": -1.81}, {"member": "e⁻ + NiCl2(NHMe2) → NiCl2⁻ + HNMe2 (L = NHMe2, dimethylamine)", "ωB97M-V": -1.54, "PBE0-D3(BJ)": -1.41, "r²SCAN-D4": -1.21, "B2GP-PLYP-D3(BJ)": -1.93, "CCSD(T)": -1.47}, {"member": "e⁻ + NiCl2(NMe3) → NiCl2⁻ + NMe3 (L = NMe3, trimethylamine)", "ωB97M-V": -1.57, "PBE0-D3(BJ)": -1.47, "r²SCAN-D4": -1.27, "B2GP-PLYP-D3(BJ)": -1.95}, {"member": "e⁻ + NiCl2(py) → NiCl2⁻ + pyridine (L = py, pyridine)", "ωB97M-V": -1.57, "PBE0-D3(BJ)": -1.44, "r²SCAN-D4": -1.26, "B2GP-PLYP-D3(BJ)": -1.93}, {"member": "e⁻ + NiCl2(NCMe) → NiCl2⁻ + MeCN (L = NCMe, acetonitrile)", "ωB97M-V": -2.05, "PBE0-D3(BJ)": -1.9, "r²SCAN-D4": -1.7, "B2GP-PLYP-D3(BJ)": -2.44, "CCSD(T)": -2.07}, {"member": "e⁻ + NiCl2(tmeda) → NiCl2⁻ + tmeda (L = tmeda, tetramethylethylenediamine)", "ωB97M-V": -0.56, "PBE0-D3(BJ)": -0.5, "r²SCAN-D4": -0.32, "B2GP-PLYP-D3(BJ)": -0.87}, {"member": "e⁻ + NiCl2(OH2) → NiCl2⁻ + H2O (L = OH2, aqua)", "ωB97M-V": -2.19, "PBE0-D3(BJ)": -2.1, "r²SCAN-D4": -1.91, "B2GP-PLYP-D3(BJ)": -2.63, "CCSD(T)": -2.26}, {"member": "e⁻ + NiCl2(OMe2) → NiCl2⁻ + Me2O (L = OMe2, dimethyl ether)", "ωB97M-V": -2.05, "PBE0-D3(BJ)": -1.98, "r²SCAN-D4": -1.8, "B2GP-PLYP-D3(BJ)": -2.44, "CCSD(T)": -2.05}, {"member": "e⁻ + NiCl2(thf) → NiCl2⁻ + THF (L = thf, tetrahydrofuran)", "ωB97M-V": -1.9, "PBE0-D3(BJ)": -1.83, "r²SCAN-D4": -1.65, "B2GP-PLYP-D3(BJ)": -2.27}, {"member": "e⁻ + NiCl2(SMe2) → NiCl2⁻ + Me2S (L = SMe2, dimethyl sulfide)", "ωB97M-V": -1.86, "PBE0-D3(BJ)": -1.67, "r²SCAN-D4": -1.45, "B2GP-PLYP-D3(BJ)": -2.27, "CCSD(T)": -1.92}], "agreement": {"margin": 0.05, "all methods": {"on_each_member's_sign": {"agree": 14, "disagree": 0}, "on_each_pair's_order": {"agree": 77, "disagree": 0, "too_close_to_tell": 14}}, "PBE0-D3(BJ) against ωB97M-V": {"on_each_member's_sign": {"agree": 14, "disagree": 0}, "on_each_pair's_order": {"agree": 81, "disagree": 0, "too_close_to_tell": 10}, "mean_difference": 0.132, "mean_absolute_difference_as_percent_of_the_mean_size": 7.2, "mean_absolute_difference_in_changes_between_members_as_percent_of_their_mean_size": 12.4}, "r²SCAN-D4 against ωB97M-V": {"on_each_member's_sign": {"agree": 14, "disagree": 0}, "on_each_pair's_order": {"agree": 77, "disagree": 0, "too_close_to_tell": 14}, "mean_difference": 0.331, "mean_absolute_difference_as_percent_of_the_mean_size": 18.1, "mean_absolute_difference_in_changes_between_members_as_percent_of_their_mean_size": 15.5}, "B2GP-PLYP-D3(BJ) against ωB97M-V": {"on_each_member's_sign": {"agree": 14, "disagree": 0}, "on_each_pair's_order": {"agree": 84, "disagree": 0, "too_close_to_tell": 7}, "mean_difference": -0.395, "mean_absolute_difference_as_percent_of_the_mean_size": 21.6, "mean_absolute_difference_in_changes_between_members_as_percent_of_their_mean_size": 8.5}, "CCSD(T) against ωB97M-V": {"on_each_member's_sign": {"agree": 9, "disagree": 0}, "on_each_pair's_order": {"agree": 33, "disagree": 0, "too_close_to_tell": 3}, "mean_difference": -0.03, "mean_absolute_difference_as_percent_of_the_mean_size": 2.2, "mean_absolute_difference_in_changes_between_members_as_percent_of_their_mean_size": 14.5}}}]}